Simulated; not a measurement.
{"step": "Al(CH3)3* + TiCl4* → Al(CH3)3Cl* + TiCl3*", "face": "Al₃Ti(110)", "about": "Part of a network of reactions for the thermal atomic layer deposition of Al3Ti on itself. The slab was cut from the crystal at rev-vdW-DF2's lattice (a = 3.833, c = 8.610 Å), and is 8.1 Å thick, with its lowest 57% of atoms held and Al outermost. In rev-vdW-DF2 it had the lowest surface energy of 23 endings of 9 low-index faces that aren't polar, each in its smallest cell, at chemical potentials midway between those of the film's equilibria with its two neighbouring solids. In rev-vdW-DF2's tests of this slab with Cl, CO and an adatom, a finer k-mesh than the energies' moved an energy of adsorption by up to 0.03 eV (1.9%), a wider cell (where the site was the same) by 0.007 eV (0.5%), and more held layers by 0.07 eV (4.5%), where the percentages are of those energies' mean size.", "method": "Plane-wave PAW DFT in our DFT code. rev-vdW-DF2 made the structures and vibrations, from starts that learned potentials proposed, and r²SCAN+rVV10, optB88-vdW and RPBE are single points on those structures. optB88-vdW is close kin to rev-vdW-DF2, so their agreement shows little, and RPBE has no dispersion, so it binds large fragments too weakly. A star marks what is adsorbed. Each fragment is alone in its cell on a clean face, where a film that grows is crowded and rough. Energies are electronic, with no zero-point energy unless they say so. The slab is Al66Ti18, with its lowest 48 atoms held, in a cell of 1.40 nm² by 25 Å, with a dipole correction. Its k-mesh is 2×2 shifted for structures and 3×3 shifted for energies, which are extrapolated from a Gaussian smearing of 0.2 eV. Each energy had a search for lower electronic states. rev-vdW-DF2's also tested for a magnet, and the other methods have spin only where it found one. Wavenumbers are with the slab held still, so by the reduced mass the stretch of a bond to one of its atoms is too low, by up to about half where that atom is much the lighter. Reactants and products are each at their lowest found, and apart, from runs that aren't among those timed here. For a metal complex that any cycle doses, a whole silane, H2, O2, O3 and N2O, that is only among the forms in which it lands from the gas. Atoms count as bonded within 1.22 times the sum of their covalent radii plus 0.1 Å, and hollows of different stacking aren't told apart.", "search": "The learned potential PET-MAD began 36 scans and 80 guesses with the bonds half made, and refined the lowest, which it also tried at 24 other places. Another learned potential climbed from 32 copies of the lowest tops. DFT tried 3 of the lowest paths, and a lower one may exist. Moves between sites and conformers are taken to be faster than the step. One calculator jumped between all these structures, which is the likely cause of any warning on its trajectory's energy.", "known_errors": ["Against 15 barriers of small molecules on Ru, Rh, Ir and NiAl, derived from measurements (three are those of functionals that match molecular beams, one of them RPBE), the mean absolute error was 0.41 eV (46% of the mean size) in rev-vdW-DF2, 0.50 (55%) in r²SCAN+rVV10, 0.35 (39%) in optB88-vdW and 0.16 (18%) in RPBE. On average rev-vdW-DF2 put the 7 from the gas 0.56 eV (77%) too low, the 5 splittings on the surface 0.29 eV (31%) too low and the 3 recombinations 0.28 eV (22%) too high. In rev-vdW-DF2, 29 differences between them of over 0.2 eV (0.87 on average) were 58% off, and 86% had the right sign. So rev-vdW-DF2 missed our pass mark (0.2 eV and 25%, with differences under 50% off and 85% right in sign). RPBE met it. Trends between faces are barely tested. No measured case had a halogen, a precursor or a large ligand, or was on Mo or a silicide.", "In all 26 whole reactions that were checked against tabulated enthalpies (of metal halides, carbonyls and RuO₄), all four methods put the way from the gaseous precursor to the film too far uphill, by a mean 1.6 to 1.9 eV a molecule (47% to 57% of the mean size). Their spread doesn't show this error, and how it's shared among the steps is unknown.", "A random 162 steps were searched again on PET-MAD alone, about three times as hard and from another seed. In rev-vdW-DF2 its top was over 0.1 eV lower (about 14% of a typical barrier) in 24, and that much higher in 11. Only 10 of the lower ones were converged saddles that lead to the products, and those were at most 0.5 eV lower.", "As a test of the program alone, VASP made r²SCAN+rVV10 single points on the same structures for 1099 steps of smaller fragments without spin. Its barriers differed from our DFT code's by a mean 0.004 eV (0.6% of their mean size), and by at most 0.03."], "outcome": "The top is a saddle that was converged on DFT's forces, with a negative curvature along its mode. DFT relaxations from its two sides gave the structures before and after it. Those could stop at 0.05 eV/Å, so either may be a shelf and no true minimum.", "top_above_the_reactants_eV": {"r²SCAN+rVV10": 1.46, "optB88-vdW": 1.34, "RPBE": 1.44}, "reaction_energy_eV": {"rev-vdW-DF2": 0.67, "r²SCAN+rVV10": 0.68, "optB88-vdW": 0.54, "RPBE": 0.28, "range": "0.40 eV, 74% of their mean size (0.14 eV without RPBE)", "signs": "agree"}, "rates": {"about": "By transition-state theory, at kT/h over the highest in free energy of the top and the two sides, with no tunnelling, diffusion or count of equivalent paths. Where two fragments meet, a constant is per site, and is to be multiplied by both coverages. The adsorbate's atoms vibrate harmonically on a rigid slab, with imaginary modes and those under 50 cm⁻¹ raised to that, which understates the entropy of what is loosely bound.", "°C": [200, 300, 400], "forward": {"rev-vdW-DF2_zero_point_change_to_the_top_eV": -0.02, "rev-vdW-DF2_prefactor_over_the_top_at_300_°C_per_s": "5.1e+13", "log10_rate_constant_per_s": {"rev-vdW-DF2": [-1.5, 1.2, 3.1], "r²SCAN+rVV10": [-1.7, 1.0, 3.0], "optB88-vdW": [-0.4, 2.1, 3.9], "RPBE": [-1.4, 1.3, 3.1], "range": [1.3, 1.1, 0.9], "range_without_RPBE": [1.3, 1.1, 0.9]}}, "backward": {"rev-vdW-DF2_zero_point_change_to_the_top_eV": -0.02, "rev-vdW-DF2_prefactor_over_the_top_at_300_°C_per_s": "1.0e+12", "log10_rate_constant_per_s": {"rev-vdW-DF2": [3.9, 5.4, 6.4], "r²SCAN+rVV10": [3.9, 5.3, 6.3], "optB88-vdW": [3.7, 5.1, 6.2], "RPBE": [-0.1, 2.0, 3.5], "range": [4.0, 3.4, 2.9], "range_without_RPBE": [0.2, 0.3, 0.2]}}}, "in_rev-vdW-DF2": {"apart": {"Al(CH3)3*": "Al to 2 Al and 1 Ti; C to 1 Al (×2)", "TiCl4*": "Ti to 4 Al and 1 Ti; Cl to 1 Al (×4)", "Al(CH3)3Cl*": "C to 1 Al; Cl to 1 Al", "TiCl3*": "Ti to 4 Al and 1 Ti; Cl to 1 Al (×3)"}, "along_the_path": {"before": {"eV_against_the_top_on_the_structures_mesh": -0.46, "parting_Ti14–Cl15_Å": 2.42, "forming_Al1–Cl15_Å": 3.83, "bonded": "Al to 1 Al; C to 1 Al; Ti to 5 Al; Cl to 1 Al (×4)"}, "top": {"eV_against_the_top_on_the_structures_mesh": 0.0, "parting_Ti14–Cl15_Å": 3.42, "forming_Al1–Cl15_Å": 3.46, "bonded": "Al to 1 Al; C to 1 Al; Ti to 5 Al; Cl to 1 Al (×4)"}, "after": {"eV_against_the_top_on_the_structures_mesh": -0.71, "parting_Ti14–Cl15_Å": 5.08, "forming_Al1–Cl15_Å": 2.49, "bonded": "Al to 2 Al and 1 Ti; C to 1 Al; Ti to 5 Al; Cl to 1 Al (×3)"}}, "at_the_top": {"bonds_to_the_slab_Å": {"Al1–Al(s)": [2.65], "C10–Al(s)": [2.17], "Ti14–Al(s)": [2.71, 2.84, 2.96, 2.97, 3.05], "Cl15–Al(s)": [2.29], "Cl16–Al(s)": [2.4], "Cl17–Al(s)": [2.45], "Cl18–Al(s)": [2.38]}, "own_bonds_Å": {"Al1–C2": 1.99, "Al1–C6": 1.97, "Al1–C10": 2.22, "Ti14–Cl16": 2.43, "Ti14–Cl17": 2.39, "Ti14–Cl18": 2.44}, "bader_charge_e": -2.13, "bader_charges_e": {"Al1": 1.97, "C2": -0.7, "C6": -0.7, "C10": -0.93, "Ti14": 1.28, "Cl15": -0.8, "Cl16": -0.76, "Cl17": -0.74, "Cl18": -0.76}, "work_function_eV": {"clean": 4.3, "with_it": 4.63}, "moment_of_the_cell_μB": 0.62, "largest_move_of_a_slab_atom_Å": 0.24, "wavenumbers_cm-1": "63i 39 53 59 61 76 83 87 100 110 114 121 124 135 139 149 152 162 162 177 195 225 239 257 278 286 319 377 538 551 584 621 646 676 685 693 1164 1174 1201 1371 1385 1388 1391 1392 1403 2899 2907 2911 2952 2970 2985 3001 3007 3016", "structure_Å": "Al1 0.00 0.00 2.05; C2 -1.84 0.22 2.77; H3 -2.35 -0.75 2.88; H4 -1.74 0.65 3.78; H5 -2.51 0.88 2.21; C6 1.61 0.63 3.00; H7 2.54 0.25 2.56; H8 1.56 0.28 4.05; H9 1.67 1.73 3.02; C10 0.28 -2.19 2.30; H11 -0.18 -3.18 2.11; H12 -0.21 -1.88 3.24; H13 1.35 -2.36 2.52; Ti14 -3.85 4.83 1.48; Cl15 -0.83 3.36 2.13; Cl16 -4.97 2.92 2.48; Cl17 -2.39 6.49 2.41; Cl18 -5.68 6.20 2.34; Al(s) 0.01 -1.86 0.17; Al(s) -4.09 4.81 -1.22; Al(s) -2.76 2.61 -0.15; Al(s) -5.41 6.93 0.10; Al(s) -5.41 2.59 0.14; Al(s) -2.71 6.99 0.03; Al(s) 0.01 2.65 0.12"}}, "notes": ["Past the top further bonds part, to give Al(CH3)2Cl* + TiCl3* + CH3*, so the path doesn't end at the equation's products, and any backward rate follows only from detailed balance."], "doubts": ["Some of these results are doubtful; see the notes after them."], "notes_on_the_results": {"doubts": ["TiCl3* has a moment in r²SCAN+rVV10 that differs from rev-vdW-DF2's by over 2 μB, so that energy may include the slab's own magnetism."]}, "run_times": ["a search for a fragment's poses with the learned potential PET-MAD (97 atoms): 842 s on 16 vCPUs (AMD EPYC).", "a search for a step's saddles with the learned potential PET-MAD (102 atoms): 4,520 s on 16 vCPUs (AMD EPYC).", "rev-vdW-DF2 search for a saddle and its ends in our DFT code, with the learned potential PET-MAD choosing the steps, 2 runs (102 atoms): 584 to 2,457 s each on 16 vCPUs (AMD EPYC).", "rev-vdW-DF2 relaxation of a slab in our DFT code (84 atoms): 22 s on 16 vCPUs (AMD EPYC).", "rev-vdW-DF2 single point on a slab in our DFT code, with a search for lower electronic states, 2 runs (84 atoms): 16 to 228 s each on 16 vCPUs (AMD EPYC).", "r²SCAN+rVV10 single point on a slab in our DFT code, with a search for lower electronic states (84 atoms): 87 s on 16 vCPUs (AMD EPYC).", "optB88-vdW single point on a slab in our DFT code, with a search for lower electronic states (84 atoms): 23 s on 16 vCPUs (AMD EPYC).", "RPBE single point on a slab in our DFT code, with a search for lower electronic states (84 atoms): 21 s on 16 vCPUs (AMD EPYC).", "searches for saddles and their ends with a learned potential, and not DFT (102 atoms): 51 s on one shared H100.", "rev-vdW-DF2 single point on a slab in our DFT code, with a search for lower electronic states (102 atoms): 122 s on 32 vCPUs (AMD EPYC).", "r²SCAN+rVV10 single point on a slab in our DFT code, with a search for lower electronic states (102 atoms): 1,301 s on 32 vCPUs (Intel Xeon).", "optB88-vdW single point on a slab in our DFT code, with a search for lower electronic states (102 atoms): 301 s on 32 vCPUs (Intel Xeon).", "RPBE single point on a slab in our DFT code, with a search for lower electronic states (102 atoms): 105 s on 32 vCPUs (AMD EPYC).", "rev-vdW-DF2 force constants of an adsorbate by finite differences in our DFT code, 3 runs (102 atoms): 693 to 1,172 s each on 16 vCPUs (AMD EPYC)."]}